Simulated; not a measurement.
{"formula": "RbCrTe2", "space_group": "R3m", "property": "magnetic ground state among collinear orders", "method": {"name": "r²SCAN+rVV10", "program": "dft", "known_error": "On insulators without a U in our tests, it told rightly whether a magnet has a net moment or is an antiferromagnet in 124 of 135, missed measured ordered moments by 0.4 μB on average, and gave an order to 9 of 22 that really have none. Its competing phases and elements may have used any of our builds. Put on one zero, their energies agreed within 0.13 meV per atom in nine of ten, but about one magnetic run in fifty ended in another state."}, "notes": ["The moments are spins alone, and a site's is that within a sphere whose radius is about 0.4 of its atom's shortest bond.", "A label such as Te1 counts that element's sites, in the structure's order.", "The values with spin–orbit coupling rest on a further run, with no atom moved and the spins started along c. All the others leave it out.", "Without a U, the gap in r²SCAN+rVV10 of a compound with moments on an open d shell can be several times too narrow.", "With spin–orbit coupling a gap in r²SCAN+rVV10 is usually too narrow, so it needn't be nearer the real one than the gap without."], "caution": "Some of these results are doubtful; see the notes after them.", "values": {"magnetic_order": "ferromagnetic", "kind_of_order_is_decided_in_this_method": false, "net_moment_μB_per_formula_unit": 3.0, "magnetisation_T": 0.29, "site_moments_μB": {"Cr": 3.24, "Te1": -0.15, "Te2": -0.15}, "with_spin_orbit": {"sizes_of_spin_moments_μB": {"Cr": 3.25, "Te": 0.15}, "net_spin_moment_μB_per_formula_unit": 3.01}, "without_it_on_the_same_k_points": {"sizes_of_spin_moments_μB": {"Cr": 3.24, "Te": 0.15}, "net_spin_moment_μB_per_formula_unit": 3.0}, "list_of_orders": [{"order": "spins opposed in none of the Cr–Cr pairs at 4.14 Å and all at 8.58 Å", "energy_meV_per_magnetic_atom": -0.1}, {"order": "spins opposed in none of the Cr–Cr pairs at 4.14 Å and half at 8.58 Å", "energy_meV_per_magnetic_atom": -0.1}, {"order": "parallel spins", "energy_meV_per_magnetic_atom": 0}, {"order": "spins opposed in 1/3 of the Cr–Cr pairs at 4.14 Å and 1/6 at 8.58 Å", "energy_meV_per_magnetic_atom": 31}]}, "structure": {"cell": {"a": 4.138, "c": 24.71}, "sites": [["Rb", "3a", 0, 0, 0], ["Cr", "3a", 0, 0, 0.1677], ["Te", "3a", 0, 0, 0.559], ["Te", "3a", 0, 0, 0.776]], "relaxed_in": "r²SCAN+rVV10", "starting_structure": "a calculated one from the Alexandria database"}, "ground_state": {"method": "r²SCAN+rVV10", "program": "dft", "energy_above_hull_meV_per_atom": 0}, "notes_on_the_results": {"notes": ["By their coarse meshes of k-points, the list's energies can be several meV off.", "The magnetic order is undecided, since the lowest states are too close to rank with confidence. One of them has opposed spins and no net moment, and the values are for another.", "This is the lowest state found from seven collinear starts. The list's distances and energies, per Cr, are from rougher runs with fewer k-points, on the structure relaxed from parallel spins. With the full k-points, and relaxed only where that promised a gain, the best other state lies within 0.1 meV per Cr of it. The gap depends on the order: in r²SCAN+rVV10 and on the same k-points, another state, with opposed spins and no net moment, has a gap that is 0.15 eV wider. The list leaves out further states, from +69 up."]}}